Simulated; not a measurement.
{"formula": "K3Y2TiS6", "space_group": "C2/m", "property": "band gap", "method": {"name": "HSE06, without phonons or spin–orbit coupling", "program": "dft", "known_error": "In our tests on 44 magnetic insulators of 3d metals, HSE06 missed the measured gap, mostly an edge of absorption, by 0.7 eV on average, and was usually too wide."}, "notes": ["Whether the gap is direct is judged in the zone of the magnetic cell, which is twice as large as the crystal's primitive cell and folds its bands.", "HSE06 can hold up moments and open a false gap in a compound that is really a metal, as many with one d electron or a mixed valence are.", "The remaining notes are on the crystal's structure and ground state.", "r²SCAN can choose the wrong magnetic order, or give one to a crystal that really has none."], "caution": "The crystal's structure or ground state is in some doubt; see the notes after the results.", "values": {"band_gap_eV": 2.24, "gap_type": "indirect, but nearly direct", "least_direct_gap_eV": 2.25, "sizes_of_the_largest_moments_within_atomic_spheres_μB": {"Ti": 0.84}}, "structure": {"cell": {"a": 6.804, "b": 11.84, "c": 7.634, "beta": 107.18}, "sites": [["K", "2a", 0, 0, 0], ["K", "4g", 0, 0.3313, 0], ["Y", "4h", 0, 0.1686, 0.5], ["Ti", "2d", 0, 0.5, 0.5], ["S", "4i", 0.2539, 0, 0.694], ["S", "8j", 0.2257, 0.3416, 0.6991]], "relaxed_in": "r²SCAN", "starting_structure": "a calculated one from the Alexandria database"}, "ground_state": {"method": "r²SCAN", "program": "dft", "energy_above_hull_meV_per_atom": 41, "band_gap_eV": 0.64, "magnetic_order": "antiferromagnetic", "kind_of_order_is_decided_in_this_method": false}, "notes_on_the_results": {"notes": ["The remaining notes are on the crystal's structure and ground state.", "The magnetic order is undecided, since the lowest states are too close to rank with confidence.", "The gap depends on the order: in r²SCAN and on the same k-points, another state, with a net moment of 1.0 μB per formula unit, has a gap that is 0.11 eV narrower."]}, "run_times": {"this_property": ["HSE06 single point with band energies (24 atoms, 12 k-points, bands at 5 k-points, spin-polarised): 3.6 min on 16 vCPUs (Intel Xeon)."]}}